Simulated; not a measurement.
{"material": "amorphous Si₈₉B₆Al₅ oxynitride with 45% N", "nominal_atomic_percent": {"Al": 1.93, "B": 2.32, "N": 27.61, "O": 33.75, "Si": 34.39}, "how_its_cells_were_made": "The learned potential PET-MAD-S 1.6 cooled 6 melts of about 100 atoms (starting temperature 4200 to 4500 K) at 110 to 120 K/ps, with its pressure corrected to DFT's, to 45% of their starting temperature, and then to 300 K in a few ps. VASP, in r²SCAN+rVV10 without spin, then relaxed each glass's atoms and volume at 0 K. Springs kept the hot anions from pairing. So fast a quench leaves more disorder than a real glass has, and the composition may really crystallise or unmix.", "cell": "Number 1 of 5. One cell's values scatter about the glass's.", "atoms_in_the_cell": {"Al": 2, "B": 2, "N": 28, "O": 34, "Si": 35}, "structure": {"method": "A learned potential's quench, last relaxed in r²SCAN+rVV10 by our DFT code.", "cubic_cell_side_angstrom": 10.638, "positions_angstrom": {"Al": [[0.43, 8.29, 9.88], [6.0, 8.93, 4.49]], "B": [[9.62, 6.48, 5.14], [1.67, 8.49, 6.01]], "N": [[2.02, 1.14, 9.38], [1.92, 7.57, 0.0], [0.99, 2.52, 4.97], [6.38, 7.5, 5.69], [4.11, 2.32, 5.41], [7.07, 2.48, 9.48], [9.95, 3.58, 2.93], [0.12, 5.33, 0.94], [9.58, 7.34, 9.94], [10.32, 4.81, 8.72], [9.46, 7.82, 4.57], [3.08, 0.54, 7.14], [2.56, 5.48, 1.96], [10.33, 5.49, 4.32], [3.47, 9.44, 9.47], [9.61, 0.56, 9.7], [2.87, 2.05, 2.95], [9.78, 3.58, 6.24], [8.96, 6.26, 6.43], [8.03, 5.38, 10.26], [1.68, 3.22, 7.55], [5.65, 1.52, 2.14], [4.21, 2.85, 8.56], [4.87, 0.92, 10.14], [2.42, 4.6, 9.85], [4.82, 3.9, 3.18], [0.55, 9.1, 6.37], [0.68, 7.85, 2.53]], "O": [[6.64, 2.35, 4.57], [2.66, 0.14, 1.14], [9.12, 2.6, 0.62], [0.96, 9.61, 8.79], [5.93, 4.69, 5.48], [4.0, 3.25, 0.72], [1.15, 2.99, 0.99], [2.64, 4.42, 4.44], [1.86, 10.24, 3.59], [8.44, 8.95, 6.7], [9.54, 10.48, 4.76], [7.43, 0.42, 0.43], [8.38, 1.33, 2.86], [5.51, 4.71, 9.72], [4.14, 6.11, 6.48], [6.09, 8.05, 2.95], [8.94, 6.52, 2.31], [3.06, 8.09, 2.46], [7.06, 10.36, 3.88], [5.31, 9.71, 1.24], [5.71, 1.03, 7.35], [2.74, 8.39, 7.12], [2.21, 7.96, 4.89], [0.16, 1.11, 7.35], [4.91, 10.15, 5.25], [0.29, 1.04, 2.19], [7.65, 4.46, 7.86], [7.25, 7.33, 8.39], [1.78, 6.01, 7.6], [4.44, 6.34, 4.01], [4.6, 7.38, 0.61], [3.95, 6.92, 8.88], [9.04, 9.29, 2.37], [7.08, 7.92, 0.41]], "Si": [[5.58, 1.79, 8.81], [9.71, 9.12, 5.69], [1.66, 4.52, 0.78], [0.44, 2.5, 6.6], [7.71, 7.48, 6.82], [2.56, 9.79, 8.07], [5.87, 0.48, 0.78], [3.19, 6.79, 7.51], [7.07, 4.24, 9.39], [1.39, 4.65, 8.44], [3.6, 5.14, 3.32], [1.89, 0.76, 2.44], [10.41, 3.78, 4.6], [7.86, 7.11, 9.9], [3.26, 0.3, 10.3], [3.54, 7.86, 10.13], [4.33, 2.63, 2.18], [2.63, 2.76, 4.52], [9.15, 4.78, 7.31], [1.92, 8.65, 3.46], [5.32, 6.21, 5.39], [9.99, 5.27, 2.57], [0.36, 0.6, 8.9], [2.78, 2.02, 8.09], [10.36, 2.49, 1.66], [1.99, 7.12, 1.64], [5.37, 3.36, 4.74], [4.52, 0.76, 6.19], [9.75, 5.61, 10.18], [8.71, 10.48, 3.41], [4.06, 3.95, 9.86], [5.81, 8.18, 1.39], [6.81, 1.33, 3.35], [8.38, 1.49, 10.27], [9.66, 7.87, 2.89]]}}, "density": {"method": "The volume that VASP's r²SCAN+rVV10 gave after the learned potential's quench.", "known_error": "It was 4% from the measured density (root mean square) in 45 oxide glasses and dense films.", "g_per_cm3": 2.75}, "thermal_conductivity": {"method": "Calculated by the harmonic theory of Allen and Feldman, in r²SCAN+rVV10 without spin, by our plane-wave PAW DFT code. That relaxed the cell's atoms again at its volume, to 0.003 eV/Å, and found its force constants by perturbation theory, at 500 eV and Γ. They were interpolated to 4×4×4 wavevectors, with the long-ranged forces of the Born charges. A mode's diffusivity sums its couplings to the others by the heat flux, and we gave that sum's delta function a Gaussian's standard deviation of 1.7 meV, which is four spacings of the lower half of the modes. The modes have Bose–Einstein statistics, and the structure is frozen at every temperature. Anharmonicity, the long free paths of sound waves, any electrons' heat and a film's interfaces are left out.", "known_error": "It usually reads low, and it failed its check on films. For about 55 bulk oxide glasses at room temperature, it gave a median 0.8 of the measured value, and 0.65 to 1.1 for eight in ten. About a quarter of those were measured as diffusivities, which we multiplied by our own heat capacities. For 19 oxide and nitride films the median was 0.8 too, but that range was 0.5 to 1.6, and it predicted the changes between one laboratory's films no better than assuming none. In–Zn and In–Ga–Zn oxides read 0.45 to 0.75, and no oxide of Hf or Zr could be checked. Other temperatures are nearly unchecked, and the cold values can be much lower still, as Si₃N₄'s was at 100 K.", "at_300_k_w_per_m_k": 1.12, "along_x_y_and_z_at_300_k_w_per_m_k": [1.06, 1.07, 1.21], "by_temperature_w_per_m_k": {"100 K": 0.447, "150 K": 0.691, "200 K": 0.874, "250 K": 1.01, "300 K": 1.12, "400 K": 1.26, "500 K": 1.35, "600 K": 1.41}}, "dielectric_response": {"method": "Perturbation theory in r²SCAN+rVV10 by our DFT code, on a shifted 2×2×2 mesh, with the ions' part from the harmonic modes at Γ. One soft mode can dominate that part in a cell.", "known_error": "These weren't themselves checked against measurements. In 356 oxide cells both constants were a median 2% above those of a method in VASP, whose static constant erred by about 25% against measured oxides. That one was 1.6 to 1.8 times too high for five of nine films with much La or Zr, and only 0.4 to 0.6 of the four highest measured constants, those of Nb₂O₅, SrTa₂O₆, LaLuO₃ and a bismuth borate.", "electronic_dielectric_constant": 3.06, "static_dielectric_constant": 6.02, "mean_born_charges_e": {"Al": 2.86, "B": 1.93, "N": -2.16, "O": -1.81, "Si": 3.21}}, "notes_on_the_results": {"remarks": ["One melt gave no relaxation. The relaxation stalled."]}, "run_times": ["r²SCAN+rVV10 relaxation, perturbation theory with a field and Allen–Feldman sums in our DFT code (101 atoms): 427 s on 16 vCPUs (AMD EPYC)."]}